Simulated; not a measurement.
{"reaction": "Sn(tBu)(NMe2)3 → Sn(NMe2)3 + tBu", "what": "Loss of tBu from (tert-butyl)tris(dimethylamido)tin as a radical, in the gas", "ligands": {"tBu": "tert-butyl", "NMe2": "dimethylamido"}, "about": "Each species is calculated as one uncharged molecule in vacuum, in its lowest form found, whatever its form in a real solid, liquid or vapour. Molecules are chosen to fill series, and some have never been made.", "series": ["Loss of tBu from M(tBu)(NMe2)3 as a radical, in the gas", "Loss of X from Sn(NMe2)3X as a radical, in the gas", "Loss of tBu from Sn(tBu)Z3 as a radical, in the gas"], "method": {"program": "The DFT code, in Gaussian basis sets, with all electrons and scalar relativity (X2C).", "structures": "Shapes, conformers and spins were searched with the learned potential OrbMol-v2. The lowest few of each spin were then relaxed in PBE0-D3(BJ), which also gave the harmonic vibrations. That used x2c-TZVPPall on C and H, and the energies' basis on other atoms.", "energies": "Single points on those structures, each with a search for lower electronic states, in x2c-TZVPPall (quadruple zeta from K on) with added diffuse functions, and with no counterpoise correction. Open shells are unrestricted, and so is a singlet where that lowers it. Each species has the spin that is lowest in ωB97M-V, which is the main method. ωB97M(2) is a double hybrid.", "CCSD(T)": "On restricted Hartree–Fock orbitals, in x2c-TZVPPall, plus MP2's change on going to x2c-QZVPPall with added diffuse functions. Hf to Hg instead have cc-pwCVTZ-PP and cc-pwCVQZ-PP, with core potentials. The valence is correlated, with any shells just under it, and the rest is frozen. It isn't extrapolated to a complete basis.", "thermal_terms": "An ideal gas at 1 bar, of rigid rotors with PBE0-D3(BJ)'s unscaled harmonic vibrations. The entropy of modes under about 100 cm⁻¹ is damped by Grimme's formula. Only one conformer counts, so entropies and free energies of floppy molecules are rough. All the methods share these terms, and the spin–orbit shift.", "charges_and_bond_orders": "Intrinsic charges and spin populations come from the DFT code's own form of intrinsic atomic orbitals, and bond orders are Wiberg–Mayer indices in similar orbitals.", "spin_orbit_coupling": "Its shift is that of self-consistent two-component PBE0, in a triple-zeta basis with spin–orbit core potentials on heavy atoms. A light degenerate radical has its first-order lowering instead, and a free F, Cl or Br atom has its hydride's shift plus that lowering (an atom's from the DFT code's built-in PBE atom)."}, "check_against_measurements": "On 36 measured main-group bond enthalpies (nearly all to H, halogens or alkyls, and none of them to Ga or In), ωB97M-V is off by a mean of 10 kJ/mol (3.1%), and passes the marks that were set beforehand. Its changes between like molecules are 18% off, and 40 of the 40 clear ones have the right sign. The other methods' mean errors are PBE0-D3(BJ) 4.7% on 39, r²SCAN-D4 5.4% on 39, ωB97M(2) 3.3%, CCSD(T) 3.3% on 38. Cases that the two ωB97M functionals were probably fitted to don't count for those.", "check_of_the_search": "Of 139 random reactions that were searched again, with 2.5 times the effort and other random starts, 0 of 263 species and 2 of 32 saddles came out over 4 kJ/mol lower. The largest fall in a barrier was 41 kJ/mol (13%). The reaction enthalpies moved by a mean of 0.1 kJ/mol (0.04%). That leaves out 1 whose repeat hadn't ended.", "products_less_reactants": {"enthalpy_at_298_K_kJ_per_mol": {"ωB97M-V": 224.5, "PBE0-D3(BJ)": 195.2, "r²SCAN-D4": 159.8, "ωB97M(2)": 229.3, "CCSD(T)": 229.5}, "agreement": "The 5 values agree on its sign. They span 70 kJ/mol, or 31% of ωB97M-V's.", "its_parts_kJ_per_mol": {"ωB97M-V electronic energy": 236.7, "spin–orbit shift": 0.0, "PBE0-D3(BJ) zero-point energy": -14.1, "heating to 298 K": 2.0}, "PBE0-D3(BJ)_entropy_at_298_K_J_per_mol_K": 203, "ωB97M-V_Gibbs_energy_at_1_bar_kJ_per_mol": {"298 K": 164, "500 K": 121, "700 K": 79}, "D3(BJ)_dispersion's_part_of_PBE0's_value_kJ_per_mol": 29.9}, "the_broken_bond_in_PBE0-D3(BJ)": {"ligand": "tBu", "distances_Å": {"Sn–C": 2.178}, "bond_order": 0.78, "relaxed_force_constant_N_per_m": 182, "ligand's_intrinsic_charge_e": -0.2, "ligand's_Bader_charge_e": -0.3, "electronic_energy_to_part_the_unrelaxed_fragments_kJ_per_mol": 265, "their_relaxation_afterwards_kJ_per_mol": {"the rest": -24, "the ligand": -34}}, "ceilings_on_the_rate": {"method": "A rough ceiling, as no path was searched: the equilibrium constant, times the rate at which the two products would rejoin if every collision of hard spheres 5 Å across did so, and at most kT/h. A barrier to rejoining, a change of spin or the need to line up makes the real rate lower, perhaps by powers of ten. It's the forward rate alone, in the high-pressure limit, so a small molecule at a reactor's pressure can be far slower, and a surface far faster. The rates aren't checked against measurements, and an error of 10 kJ/mol changes one 8-fold at 300 °C. The methods share their entropies, whose error can be tenfold too, and isn't in the spread.", "200 °C": {"log10_of_the_rate_per_s": {"ωB97M-V": -4.3, "PBE0-D3(BJ)": -1.1, "r²SCAN-D4": 2.9, "ωB97M(2)": -4.8, "CCSD(T)": -4.8}, "spread_across_methods_in_powers_of_ten": 7.7, "in_ωB97M-V": {"set_by": "the products' parting", "ΔH_kJ_per_mol": 223, "log10_of_the_prefactor_of_exp(−ΔH/RT)_per_s": 20.3}}, "300 °C": {"log10_of_the_rate_per_s": {"ωB97M-V": 0.0, "PBE0-D3(BJ)": 2.7, "r²SCAN-D4": 5.9, "ωB97M(2)": -0.4, "CCSD(T)": -0.4}, "spread_across_methods_in_powers_of_ten": 6.3, "in_ωB97M-V": {"set_by": "the products' parting", "ΔH_kJ_per_mol": 222, "log10_of_the_prefactor_of_exp(−ΔH/RT)_per_s": 20.3}}, "400 °C": {"log10_of_the_rate_per_s": {"ωB97M-V": 3.1, "PBE0-D3(BJ)": 5.4, "r²SCAN-D4": 8.1, "ωB97M(2)": 2.7, "CCSD(T)": 2.7}, "spread_across_methods_in_powers_of_ten": 5.4, "in_ωB97M-V": {"set_by": "the products' parting", "ΔH_kJ_per_mol": 221, "log10_of_the_prefactor_of_exp(−ΔH/RT)_per_s": 20.2}}}, "species": [{"species": "Sn(tBu)(NMe2)3", "name": "(tert-butyl)tris(dimethylamido)tin", "formula": "C10H27N3Sn", "spin": "singlet", "starts_relaxed": {"by the learned potential": 32, "by DFT, until clearly higher": 2}, "in_PBE0-D3(BJ)": {"bonds_to_the_centre": [{"ligand": "tBu", "count": 1, "distances_Å": {"Sn–C": 2.178}, "bond_order": 0.78, "relaxed_force_constant_N_per_m": 182, "ligand's_intrinsic_charge_e": -0.2}, {"ligand": "NMe2", "count": 2, "distances_Å": {"Sn–N": 2.035}, "bond_order": 0.77, "relaxed_force_constant_N_per_m": 243, "ligand's_intrinsic_charge_e": -0.38}, {"ligand": "NMe2", "count": 1, "distances_Å": {"Sn–N": 2.024}, "bond_order": 0.79, "relaxed_force_constant_N_per_m": 266, "ligand's_intrinsic_charge_e": -0.39}], "angles_degrees": {"C–Sn–N": [113, 114], "N–Sn–N": [100, 116]}, "centre's_charge_e": {"intrinsic": 1.35, "Bader": 1.98}, "dipole_moment_D": 1.41, "highest_filled_level_eV": -5.6, "orbital_gap_eV": 5.29, "zero_point_energy_kJ_per_mol": 959.7, "entropy_at_298_K_J_per_mol_K": 632, "strongest_harmonic_infrared_bands_[cm⁻¹,km/mol]": [[989, 299], [2941, 470], [2954, 244], [3000, 269], [3011, 161]], "atoms_Å": "Sn 0.000 0.000 0.000; C -2.534 0.317 1.558; C -1.971 -0.716 0.589; C -2.930 -0.913 -0.576; C -1.752 -2.038 1.314; H -2.691 1.288 1.083; H -3.503 -0.026 1.942; H -1.877 0.470 2.418; H -2.570 -1.653 -1.293; H -3.895 -1.272 -0.195; H -3.123 0.013 -1.121; H -2.710 -2.415 1.694; H -1.080 -1.928 2.169; H -1.333 -2.805 0.658; C 0.398 -2.195 -2.071; N 1.044 -1.366 -1.088; C 2.398 -1.033 -1.457; H 0.301 -1.717 -3.060; H -0.603 -2.484 -1.743; H 0.967 -3.123 -2.220; H 2.864 -0.418 -0.684; H 2.468 -0.487 -2.412; H 3.001 -1.945 -1.562; C 1.147 1.386 2.424; N 1.281 0.255 1.546; C 1.906 -0.880 2.170; H 0.654 2.214 1.910; H 2.133 1.740 2.757; H 0.567 1.159 3.335; H 2.929 -0.634 2.491; H 1.970 -1.715 1.471; H 1.368 -1.229 3.068; C -1.109 2.354 -1.578; N -0.040 1.900 -0.729; C 1.222 2.517 -1.057; H -2.063 1.918 -1.275; H -0.958 2.119 -2.645; H -1.217 3.445 -1.505; H 1.155 3.607 -0.940; H 2.007 2.160 -0.387; H 1.545 2.322 -2.092"}}, {"species": "Sn(NMe2)3", "name": "tris(dimethylamido)tin", "formula": "C6H18N3Sn", "spin": "doublet", "⟨S²⟩_in_ωB97M-V": 0.764, "starts_relaxed": {"by the learned potential": 32, "by DFT, until clearly higher": 2}, "in_PBE0-D3(BJ)": {"bonds_to_the_centre": [{"ligand": "NMe2", "count": 3, "distances_Å": {"Sn–N": 2.069}, "bond_order": 0.83, "relaxed_force_constant_N_per_m": 189, "ligand's_intrinsic_charge_e": -0.3}], "angles_degrees": {"N–Sn–N": [101]}, "centre's_charge_e": {"intrinsic": 0.9, "Bader": 1.41}, "centre's_intrinsic_spin_population": 0.34, "dipole_moment_D": 0.36, "highest_filled_level_eV": -5.2, "orbital_gap_eV": 2.3, "zero_point_energy_kJ_per_mol": 639.6, "entropy_at_298_K_J_per_mol_K": 522, "strongest_harmonic_infrared_bands_[cm⁻¹,km/mol]": [[975, 198], [1231, 113], [1449, 114], [2956, 1004], [3004, 256]], "atoms_Å": "Sn 0.000 0.000 0.000; C -1.165 -0.045 2.796; N -1.514 -0.145 1.403; C -2.623 -1.034 1.175; H -0.318 0.631 2.938; H -0.903 -1.011 3.254; H -2.011 0.361 3.367; H -3.508 -0.668 1.715; H -2.440 -2.062 1.525; H -2.865 -1.068 0.112; C -0.984 -2.053 -2.000; N -0.987 -0.644 -1.701; C -0.980 0.171 -2.887; H -1.888 -2.320 -2.564; H -0.982 -2.646 -1.082; H -0.121 -2.371 -2.605; H -0.108 -0.006 -3.536; H -1.872 -0.046 -3.492; H -1.003 1.228 -2.617; C -0.476 2.938 0.684; N 0.031 2.044 -0.324; C 1.142 2.603 -1.050; H 0.277 3.221 1.437; H -0.819 3.870 0.214; H -1.324 2.484 1.197; H 1.509 1.901 -1.802; H 1.992 2.880 -0.407; H 0.827 3.515 -1.575"}}, {"species": "tBu", "name": "tert-butyl radical", "formula": "C4H9", "smiles": "C[C](C)C", "spin": "doublet", "⟨S²⟩_in_ωB97M-V": 0.754}], "run_times": ["search over shapes, conformers and spins, with the learned potential OrbMol-v2, 3 runs (13 to 41 atoms): 9 to 454 s each on 4 vCPUs (AMD EPYC).", "PBE0-D3(BJ) relaxations and vibrations, in the DFT code, 2 runs (28 to 41 atoms): 373 to 694 s each on 16 vCPUs (AMD EPYC).", "single points in four functionals, with PBE0's charges and bond orders, in the DFT code, 2 runs (28 to 41 atoms): 77 to 268 s each on 16 vCPUs (AMD EPYC).", "PBE0-D3(BJ) relaxations and vibrations, in the DFT code (13 atoms): 42 s on 4 vCPUs (AMD EPYC).", "single points in four functionals, with PBE0's charges and bond orders, in the DFT code (13 atoms): 39 s on 4 vCPUs (AMD EPYC).", "PBE0 single points without and with spin–orbit coupling, in the DFT code (41 atoms): 35 s on 16 vCPUs (AMD EPYC).", "CCSD(T) in a triple-zeta basis, and MP2 in a quadruple-zeta one, in the DFT code (41 atoms): 130 s on one H200.", "PBE0 single points without and with spin–orbit coupling, in the DFT code (28 atoms): 111 s on 8 vCPUs (AMD EPYC).", "CCSD(T) in a triple-zeta basis, and MP2 in a quadruple-zeta one, in the DFT code (28 atoms): 130 s on one H100.", "PBE0 single points without and with spin–orbit coupling, in the DFT code (13 atoms): 26 s on 4 vCPUs (AMD EPYC).", "CCSD(T) in a triple-zeta basis, and MP2 in a quadruple-zeta one, in the DFT code (13 atoms): 83 s on 8 vCPUs (AMD EPYC).", "PBE0-D3(BJ) single points of the two unrelaxed fragments, in the DFT code (28 atoms): 23 s on 16 vCPUs (AMD EPYC)."]}